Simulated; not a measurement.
{"formula": "MgAg", "space_group": "Pm-3m", "property": "relaxed structure and ground state", "method": {"name": "PBEsol", "program": "dft", "in_general": "The crystal is relaxed with density functional theory in a plane-wave PAW code, using PBEsol, a GGA functional, with spin. DFT starts from a learned potential's guess (PET-MAD or PET-OMat) where that lies near the starting structure, and from the starting structure too where the guess goes far. A few collinear magnetic orders are tried wherever a moment survives, and the relaxation keeps the starting symmetry unless such an order lowers it. All this is at 0 K, for perfectly ordered crystals, without zero-point energy, spin–orbit coupling, a Hubbard U or long-range dispersion forces."}, "values": {"volume_Å3_per_atom": 17.7, "density_g_per_cm3": 6.2, "formation_energy_eV_per_atom": -0.251, "band_gap_eV": 0.0, "magnetic_order": "none"}, "structure": {"cell": {"a": 3.283}, "sites": [["Mg", "1a", 0, 0, 0], ["Ag", "1b", 0.5, 0.5, 0.5]], "relaxed_in": "PBEsol", "starting_structure": "a measured one from the Crystallography Open Database", "before_relaxation": {"space_group": "Pm-3m", "cell": {"a": 3.311}, "sites": [["Mg", "1a", 0, 0, 0], ["Ag", "1b", 0.5, 0.5, 0.5]]}}, "measured": ["Measured at an unlisted temperature: a = 3.311 Å (Matsuo et al., Scripta Metallurgica, 1978; COD 1509456). The relaxed volume is 2.5% smaller."], "notes_on_the_results": {"notes": ["Relaxed MgAg: space group Pm-3m, 2 atoms in the primitive cell, 17.70 Å³ per atom, 6.20 g/cm³", "Neighbours: Mg has 8 Ag at 2.84 Å and 6 Mg at 3.28 Å. Ag has 8 Mg at 2.84 Å and 6 Ag at 3.28 Å.", "Formation energy: −0.251 eV per atom, from hcp Mg (space group P6_3/mmc) and fcc Ag (space group Fm-3m).", "Magnetism: no moments. No lower state came from starting with parallel spins.", "Band gap (PBEsol): none, so it is a metal. The density of states at the Fermi level, averaged over about 0.1 eV, is 0.28 per eV per atom."]}, "run_times": {"this_calculation": ["The learned potential PET-MAD, first guess at the structure, which DFT may not use (2 atoms): 14 s on 4 vCPUs (Intel Xeon).", "PBEsol single point, 4 runs (2 atoms): from 1 s (256 k-points, spin-polarised) to 3 s (1,458 k-points, spin-polarised, light settings) on 4 vCPUs, summing to 8 s.", "PBEsol relaxation, 2 runs (2 atoms): 3 s (5,488 k-points, 2 steps) and 9 s (2,916 k-points, 4 steps) on 4 vCPUs.", "PBEsol single point with band energies (2 atoms, 1,372 k-points, bands at 204 k-points): 3 s on 4 vCPUs (Intel Xeon).", "Together these used 2.5 vCPU-minutes."]}}